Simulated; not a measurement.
{"formula": "AgMg2AlS4", "space_group": "I-42m", "property": "band gap", "method": {"name": "HSE06, without phonons or spin–orbit coupling, but for the values that name the coupling", "program": "dft", "known_error": "In our tests on 80 compounds of Cu or Ag, HSE06 missed the measured gap by 0.35 eV on average, and was usually too narrow."}, "notes": ["HSE06's band edges were sought on its k-mesh, at points where the ground state's bands lie at or near their edges, and where its own levels pointed to a narrower gap. So a place that symmetry doesn't fix is usually taken from those bands, and is only rough.", "Coordinates of k are in the reciprocal axes of the conventional cell."], "structure": {"cell": {"a": 5.718, "c": 10.75}, "sites": [["Ag", "2a", 0, 0, 0], ["Mg", "4d", 0, 0.5, 0.25], ["Al", "2b", 0, 0, 0.5], ["S", "8i", 0.2265, 0.2265, 0.3772]], "relaxed_in": "r²SCAN", "starting_structure": "a calculated one, made by putting other elements into a structure from the Materials Project or the Crystallography Open Database and relaxing it with the learned potential PET-OMat"}, "values": {"band_gap_eV": 3.54, "gap_type": "indirect", "valence_top_at": "near k = (0.61, 0, 0)", "conduction_bottom_at": "Γ", "least_direct_gap_eV": 3.74, "least_direct_gap_at": "Γ", "band_gap_with_spin_orbit_eV": 3.52}, "ground_state": {"method": "r²SCAN", "program": "dft", "energy_above_hull_meV_per_atom": 8, "band_gap_eV": 2.95, "magnetic_order": "none"}, "notes_on_the_results": {"notes": ["The gap with spin–orbit coupling is HSE06's, less the 0.02 eV that the coupling takes from the gap in r²SCAN on this structure."]}, "run_times": {"this_property": ["HSE06 single point with band energies (8 atoms, 75 k-points, bands at 1 k-point): 36 s on 16 vCPUs (AMD EPYC).", "r²SCAN+SOC single point with band energies (8 atoms, 75 k-points, with a search for the band edges): 55 s on 16 vCPUs (AMD EPYC).", "Together these used 24 vCPU-minutes.", "Of these, the runs added for a study of the band edges with spin–orbit coupling used 15 vCPU-minutes."]}}